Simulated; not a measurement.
{"formula": "CuCrRuO6", "space_group": "Cc", "property": "magnetic ground state among collinear orders", "method": {"name": "r²SCAN+U (U = 3 eV on Cu and 1 eV on Cr)", "program": "dft", "known_error": "On oxides and halides with a U in our tests, it told rightly whether a magnet has a net moment or is an antiferromagnet in 158 of 184, missed measured ordered moments by 0.3 μB on average, and gave an order to 10 of 11 that really have none. Its competing phases and elements may have used any of our builds. Put on one zero, their energies agreed within 0.13 meV per atom in nine of ten, but about one magnetic run in fifty ended in another state."}, "notes": ["The moments are spins alone, and a site's is that within a sphere whose radius is about 0.4 of its atom's shortest bond. That holds only a third to three quarters of a 4d or 5d ion's spin.", "A label such as O5 counts that element's sites, in the structure's order.", "Where Cu is beyond divalent, the gap and the moments can be false: r²SCAN with a U gave both to LaCuO₃, whose films are paramagnetic metals (Wang et al., arXiv:2504.07369, 2025).", "With a U, an order of the d orbitals can distort a crystal far more than it really does."], "caution": "Some of these results are doubtful; see the notes after them.", "values": {"magnetic_order": "antiferromagnetic", "kind_of_order_is_decided_in_this_method": true, "net_moment_μB_per_formula_unit": 0.0, "site_moments_μB": {"Cu": [0.67, -0.67], "Cr": [1.6, -1.6], "Ru": [0.82, -0.82], "O5": [0.07, -0.07], "O3": [0.08, -0.08], "O4": [0.08, -0.08], "O2": [0.18, -0.18], "O6": [0.24, -0.24], "O1": [0.18, -0.18]}, "list_of_orders": [{"order": "Cu and Cr opposed to Ru (spins opposed in all of the Cr–Ru pairs at 2.86 Å, none of the Cr–Cu pairs at 3.45 Å, none of the Cu–Cu pairs at 4.40 Å and all of the Cr–Ru pairs at 4.40 Å)", "energy_meV_per_magnetic_atom": 0}, {"order": "the ground state's order (spins opposed in all of the Cr–Ru pairs at 2.86 Å, half of the Cr–Cu pairs at 3.45 Å, all of the Cu–Cu pairs at 4.40 Å and none of the Cr–Ru pairs at 4.40 Å)", "energy_meV_per_magnetic_atom": 1.6}, {"order": "spins opposed in 1/3 of the Cr–Ru pairs at 2.86 Å, none of the Cr–Cu pairs at 3.45 Å, none of the Cu–Cu pairs at 4.40 Å and all of the Cr–Ru pairs at 4.40 Å", "energy_meV_per_magnetic_atom": 1.8}, {"order": "Cr opposed to Cu and Ru (spins opposed in all of the Cr–Ru pairs at 2.86 Å, all of the Cr–Cu pairs at 3.45 Å, none of the Cu–Cu pairs at 4.40 Å and all of the Cr–Ru pairs at 4.40 Å)", "energy_meV_per_magnetic_atom": 9.6}, {"order": "Cr and Ru opposed to Cu (spins opposed in none of the Cr–Ru pairs at 2.86 Å, all of the Cr–Cu pairs at 3.45 Å, none of the Cu–Cu pairs at 4.40 Å and none of the Cr–Ru pairs at 4.40 Å) (1.1 μB on Ru)", "energy_meV_per_magnetic_atom": 22}]}, "structure": {"cell": {"a": 5.12, "b": 8.263, "c": 8.803, "beta": 94.01}, "sites": [["Cu", "4a", 0, 0.0029, 0], ["Cr", "4a", 0.0006, 0.3229, 0.739], ["Ru", "4a", 0.0041, 0.3312, 0.2583], ["O", "4a", 0.1272, 0.4979, 0.6373], ["O", "4a", 0.1536, 0.17, 0.6329], ["O", "4a", 0.1654, 0.1794, 0.1284], ["O", "4a", 0.3413, 0.3205, 0.3726], ["O", "4a", 0.3422, 0.3292, 0.8664], ["O", "4a", 0.3756, 0.0018, 0.3643]], "relaxed_in": "r²SCAN+U (U = 3 eV on Cu and 1 eV on Cr)", "starting_structure": "a calculated one from the Alexandria database"}, "ground_state": {"method": "r²SCAN+U", "program": "dft", "energy_above_hull_meV_per_atom": 120}, "notes_on_the_results": {"notes": ["By their coarse meshes of k-points, the list's energies can be several meV off.", "The crystal's relaxation began in space group P-31c with 18 atoms in the primitive cell, and didn't keep that symmetry.", "Spins are opposed in all of the Cr–Ru pairs at 2.86 Å and in all of the Cr–Cu pairs at 3.42 Å.", "This is the lowest state found from 30 collinear starts. The list's distances and energies, per Cu or Cr or Ru atom, are from rougher runs with fewer k-points, on the structure relaxed from parallel spins. With the two compared states relaxed and with the full k-points, this state lies 10.6 meV per Cu or Cr or Ru atom below the state that parallel spins led to. The order that is lowest in the list ends 10.6 meV per Cu or Cr or Ru atom above this one. Some spins of a parallel start turned over by themselves, so there is no relaxed parallel state to compare with. The list leaves out further states, from +3.6 up.", "By our own fit to the orders' energies, the couplings compete. So a non-collinear order, which this search leaves out, may be lower on the undistorted crystal, although this order's distortion can make up for that.", "This order ends lower than in the list, after a relaxation that shifts atoms by up to 0.10 Å.", "The electrons with a U may settle in several states, and this is the lowest that a search found in this cell. The orbitals with a U have less symmetry than the starting structure, and the atoms were free to follow. A run that starts from free atoms' orbitals, with high parallel spins, ends instead in a metal. That lies 13 meV per atom above the lowest state that a search of the orbitals finds, with both on a starting guess that a learned potential had relaxed and DFT hadn't.", "The crystal has moments on Ru, which has no U, and in our tests on such compounds so narrow a gap in r²SCAN+U was typically a seventh of HSE06's.", "The ground state leaves out spin–orbit coupling, which is strong on Ru, and can change or remove the moments, and with them the order and any gap."]}}